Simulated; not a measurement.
{"formula": "C16H14CaN2O4", "space_group": "C2/c", "property": "surface energy and band edges", "of": {"face": "(1 1 -1)", "termination": "O (out of COH2), with H at 0.25 Å, half a plane of H at 0.58 Å, CH2 (out of COH2) at 1.09 Å and C3OH at 1.21 Å beneath it as cut"}, "method": {"name": "r²SCAN+rVV10 on a slab, with HSE06 for the band edges that are marked so", "program": "dft", "known_error": "In our tests on ten faces, ionisation energies were on average 0.4 eV off in HSE06 and 0.8 in r²SCAN, and up to 1.1 and 1.7 too low (MgO), and seven faces' affinities 0.3 and 0.4 eV off on average, and up to 0.9 and 1.2; the surface energy is untested."}, "notes": ["Layers, chains or molecules can stay where the learned potential left them, with forces under the limit, so the outer atoms' moves are unsure.", "The cut isn't flat, but goes round some atoms.", "The cut breaks 3.4 Ca–O (2.50 to 2.55 Å) bonds per nm², for the two new faces together.", "The slab is bare and stoichiometric. A learned potential (PET-OMat) chose its cut and starting positions, from which r²SCAN+rVV10 relaxed it, with its middle held. A reconstruction may have been missed.", "The remaining notes are on the crystal's structure and ground state.", "The gap in r²SCAN+rVV10 is typically 20 to 30% too narrow, by our tests."], "caution": "Some of these results are doubtful; see the notes after them.", "structure": {"cell": {"a": 10.418, "b": 20.745, "c": 6.738, "beta": 104.48}, "sites": [["Ca", "4e", 0, 0.0517, 0.25], ["C", "8f", 0.0328, 0.2101, 0.3576], ["C", "8f", 0.0353, 0.3286, 0.3497], ["C", "8f", 0.07, 0.2695, 0.4586], ["C", "8f", 0.121, 0.1529, 0.6515], ["C", "8f", 0.1412, 0.2677, 0.6658], ["C", "8f", 0.1488, 0.4587, 0.9953], ["C", "8f", 0.1674, 0.209, 0.7621], ["C", "8f", 0.2286, 0.0509, 0.0821], ["O", "8f", 0.1236, 0.0208, 0.9905], ["O", "8f", 0.2316, 0.0869, 0.2319], ["N", "8f", 0.0569, 0.1529, 0.4557], ["H", "8f", 0.0667, 0.3731, 0.432], ["H", "8f", 0.0647, 0.4326, 0.9016], ["H", "8f", 0.1269, 0.4899, 0.4968], ["H", "8f", 0.1353, 0.106, 0.7254], ["H", "8f", 0.1744, 0.313, 0.7427], ["H", "8f", 0.1671, 0.4423, 0.1541], ["H", "8f", 0.2212, 0.2046, 0.9212]], "relaxed_in": "r²SCAN+rVV10", "starting_structure": "a measured one from the Crystallography Open Database", "slab": {"atoms": 222, "thickness_A": 17.9, "surface_cell": {"a": 10.9, "b": 11.61, "gamma": 68.9}}}, "values": {"surface_energy_J_per_m2": 0.19, "ionisation_energy_eV": 5.93, "electron_affinity_eV": 2.97, "ionisation_energy_hse06_eV": 6.23, "electron_affinity_hse06_eV": 2.61, "gap_at_face_eV": 2.96, "tensile_surface_stress_averaged_over_directions_N_per_m": 0.2, "outer_atoms_move_out_from_slab_middle_A": {"O": -1.17}}, "ground_state": {"method": "r²SCAN+rVV10", "program": "dft", "energy_above_hull_meV_per_atom": 146, "magnetic_order": "none"}, "notes_on_the_results": {"notes": ["Relaxing moves H atoms by up to 5.8 Å, so the values are of a face that has rearranged, and may no longer end as it was cut.", "Another cut of this face, which the learned potential puts about as low or lower, wasn't calculated to the end or failed a check."]}, "run_times": {"this_property": ["The learned potential PET-OMat, first guess at the structure, which DFT may not use (74 atoms): 34 s on 4 vCPUs (AMD EPYC).", "The learned potential PET-OMat, screening and relaxations of candidate slabs, 6 runs: from 8 s (at most 128 atoms) to 18 min (at most 200 atoms, 6 faces) on 16 vCPUs, summing to 37 min.", "r²SCAN+rVV10 relaxation in a fixed cell, 8 runs (cell with vacuum): from 1.7 min (148 atoms, 6 k-points, 12 steps) to 7.4 min (222 atoms, 4 k-points, 18 steps) on 16 vCPUs (Intel Xeon), summing to 31 min.", "r²SCAN+rVV10 single point, 15 runs: from 11 s (74 atoms, 18 k-points) to 75 s (148 atoms, 4 k-points, cell with vacuum) on 16 vCPUs, summing to 10 min.", "r²SCAN+rVV10 single point with band energies, 6 runs: from 9 s (74 atoms, 12 k-points, bands at 1 k-point) to 2.1 min (222 atoms, 4 k-points, bands at 14 k-points, cell with vacuum) on 16 vCPUs, summing to 7.3 min.", "HSE06 single point (74 atoms, 20 k-points): 38 s on 32 vCPUs (Intel Xeon).", "HSE06 single point, 3 runs (148 atoms, 4 k-points, cell with vacuum): 1.7 to 4.7 min each on 16 vCPUs (Intel Xeon), summing to 11 min.", "Together these used 26 vCPU-hours.", "These runs were for 4 cuts of its faces together."]}}